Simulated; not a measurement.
{"material": "amorphous Al₅₈Si₄₂ oxynitride with 50% N", "nominal_atomic_percent": {"Al": 24.49, "N": 28.89, "O": 28.89, "Si": 17.74}, "how_its_cells_were_made": "The learned potential PET-MAD-S 1.6 cooled 6 melts of about 99 atoms (starting temperature 3700 to 4200 K) at 81 to 93 K/ps, with its pressure corrected to DFT's, to 45% of their starting temperature, and then to 300 K in a few ps. VASP, in r²SCAN+rVV10 without spin, then relaxed each glass's atoms and volume at 0 K. Springs kept the hot anions from pairing. So fast a quench leaves more disorder than a real glass has, and the composition may really crystallise or unmix.", "cell": "Number 2 of 6. One cell's values scatter about the glass's.", "atoms_in_the_cell": {"Al": 24, "N": 28, "O": 28, "Si": 17}, "structure": {"method": "A learned potential's quench, last relaxed in r²SCAN+rVV10 by our DFT code.", "cubic_cell_side_angstrom": 10.316, "positions_angstrom": {"Al": [[4.77, 0.86, 0.4], [6.53, 4.69, 0.88], [1.82, 0.65, 5.13], [2.12, 10.06, 2.01], [9.43, 3.64, 9.93], [5.53, 7.17, 0.02], [5.39, 9.89, 8.46], [6.8, 7.14, 2.99], [0.53, 9.23, 9.74], [7.06, 10.17, 3.36], [1.72, 5.3, 5.45], [4.96, 3.36, 2.88], [9.83, 5.37, 7.24], [1.1, 8.22, 6.67], [9.39, 1.05, 1.11], [0.51, 4.13, 2.39], [4.67, 5.32, 7.95], [4.34, 8.48, 2.12], [5.35, 3.26, 5.57], [3.16, 8.51, 10.0], [1.46, 5.79, 10.02], [8.53, 8.24, 7.95], [7.16, 6.65, 6.08], [7.82, 2.59, 3.39]], "N": [[8.14, 10.16, 7.76], [0.36, 4.7, 8.83], [7.48, 6.12, 4.38], [1.44, 7.68, 0.02], [5.08, 4.73, 4.37], [6.54, 0.19, 9.88], [4.84, 3.65, 7.25], [5.8, 5.66, 9.32], [7.79, 8.6, 3.0], [5.1, 6.66, 6.37], [7.93, 0.32, 4.96], [1.66, 2.22, 8.83], [7.53, 7.74, 9.46], [8.2, 6.12, 7.55], [0.9, 0.44, 0.72], [0.08, 2.88, 1.04], [8.99, 9.49, 0.68], [5.58, 9.54, 6.65], [1.34, 5.5, 1.54], [3.62, 9.85, 0.93], [8.07, 4.74, 10.15], [2.67, 0.55, 3.54], [4.52, 8.28, 8.73], [0.22, 1.6, 5.02], [3.02, 4.8, 9.26], [4.85, 2.13, 4.34], [4.28, 1.08, 8.74], [6.79, 3.81, 2.53]], "O": [[7.87, 8.26, 6.22], [5.29, 9.92, 3.29], [2.06, 9.81, 8.82], [2.74, 2.74, 0.82], [2.88, 6.26, 4.68], [9.78, 4.05, 6.12], [4.8, 1.73, 1.95], [2.64, 0.94, 6.6], [5.12, 3.06, 9.98], [4.48, 4.5, 1.54], [8.81, 1.81, 9.75], [2.14, 4.21, 6.75], [0.51, 9.51, 5.53], [0.65, 6.48, 6.33], [10.01, 10.04, 3.16], [3.96, 7.25, 0.81], [10.18, 7.52, 2.32], [1.2, 4.13, 4.16], [6.02, 8.63, 1.1], [9.38, 3.46, 3.46], [10.3, 8.43, 8.12], [2.86, 8.3, 6.58], [6.77, 2.13, 8.08], [7.93, 1.17, 2.35], [2.31, 8.28, 2.55], [6.51, 6.32, 1.47], [7.19, 3.35, 4.99], [5.02, 7.37, 3.54]], "Si": [[9.67, 0.17, 4.76], [4.29, 0.92, 3.39], [4.44, 8.2, 6.99], [5.22, 2.52, 8.39], [1.81, 3.86, 8.28], [1.36, 7.19, 1.74], [7.49, 5.96, 9.12], [7.25, 9.81, 6.33], [10.26, 3.22, 4.85], [6.78, 4.68, 4.03], [7.68, 1.02, 8.84], [2.62, 0.9, 8.19], [7.35, 9.05, 0.23], [1.38, 2.02, 0.26], [9.24, 8.82, 2.31], [3.76, 3.9, 0.24], [4.47, 6.28, 4.69]]}}, "density": {"method": "The volume that VASP's r²SCAN+rVV10 gave after the learned potential's quench.", "known_error": "It was 4% from the measured density (root mean square) in 45 oxide glasses and dense films.", "g_per_cm3": 2.97}, "thermal_conductivity": {"method": "Calculated by the harmonic theory of Allen and Feldman, in r²SCAN+rVV10 without spin, by our plane-wave PAW DFT code. That relaxed the cell's atoms again at its volume, to 0.003 eV/Å, and found its force constants by perturbation theory, at 500 eV and Γ. They were interpolated to 4×4×4 wavevectors, with the long-ranged forces of the Born charges. A mode's diffusivity sums its couplings to the others by the heat flux, and we gave that sum's delta function a Gaussian's standard deviation of 1.7 meV, which is four spacings of the lower half of the modes. The modes have Bose–Einstein statistics, and the structure is frozen at every temperature. Anharmonicity, the long free paths of sound waves, any electrons' heat and a film's interfaces are left out.", "known_error": "It usually reads low, and it failed its check on films. For about 55 bulk oxide glasses at room temperature, it gave a median 0.8 of the measured value, and 0.65 to 1.1 for eight in ten. About a quarter of those were measured as diffusivities, which we multiplied by our own heat capacities. For 19 oxide and nitride films the median was 0.8 too, but that range was 0.5 to 1.6, and it predicted the changes between one laboratory's films no better than assuming none. In–Zn and In–Ga–Zn oxides read 0.45 to 0.75, and no oxide of Hf or Zr could be checked. Other temperatures are nearly unchecked, and the cold values can be much lower still, as Si₃N₄'s was at 100 K.", "cautions": ["Some of these results are doubtful; see the notes after them."], "at_300_k_w_per_m_k": 1.24, "along_x_y_and_z_at_300_k_w_per_m_k": [1.2, 1.34, 1.17], "by_temperature_w_per_m_k": {"100 K": 0.477, "150 K": 0.751, "200 K": 0.961, "250 K": 1.12, "300 K": 1.24, "400 K": 1.39, "500 K": 1.48, "600 K": 1.54}, "notes_on_the_results": {"cautions": ["In this cell, halving or doubling the Gaussian changes the value at 100 K by 12%."]}}, "dielectric_response": {"method": "Perturbation theory in r²SCAN+rVV10 by our DFT code, on a shifted 2×2×2 mesh, with the ions' part from the harmonic modes at Γ. One soft mode can dominate that part in a cell.", "known_error": "These weren't themselves checked against measurements. In 356 oxide cells both constants were a median 2% above those of a method in VASP, whose static constant erred by about 25% against measured oxides. That one was 1.6 to 1.8 times too high for five of nine films with much La or Zr, and only 0.4 to 0.6 of the four highest measured constants, those of Nb₂O₅, SrTa₂O₆, LaLuO₃ and a bismuth borate.", "electronic_dielectric_constant": 3.36, "static_dielectric_constant": 8.48, "mean_born_charges_e": {"Al": 2.75, "N": -2.27, "O": -1.96, "Si": 3.08}}, "run_times": ["r²SCAN+rVV10 relaxation, perturbation theory with a field and Allen–Feldman sums in our DFT code (97 atoms): 362 s on 16 vCPUs (AMD EPYC)."]}